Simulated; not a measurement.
{"property": "migration barrier of a dopant or an impurity", "host": "HfO2", "host_structure": "polar orthorhombic", "guest": "W", "defect": "interstitial W", "charge": 2, "unpaired_electrons": 0, "choice_of_charge": "A rough first look in r²SCAN tried the charges +6, +5, +4, +3 and +2. This one was taken as the lowest of those over part of the gap. It needn't be the stable one at a given Fermi level.", "definition": "The highest point of the lowest path that was found on which the guest can travel without end in at least one direction, counted from the defect's lowest form (a form is a relaxed local minimum), at a fixed charge and spin. As for diffusion in equilibrium, the path needn't pass through that form, though a guest that starts there has to get out of it first. The guest may take a host atom's site while that atom stays beside it (within 3.3 Å for the lowest form, unless the path has a lower one, and about 4.7 Å on the way, or 0.3 Å more in the larger cell). It leaves out the energy to form the defect, and any trapping at others.", "method": "Plane-wave PAW DFT in our DFT code, on the host's r²SCAN lattice, with the supercell fixed and all atoms free. Forms were relaxed from many starts and joined by climbing-image elastic bands, in r²SCAN at 420 eV, in 96 sites with one mean-value k-point. The search then went on from its low forms and hops in 288 sites with the Γ point. In all it took 155 relaxations and 120 bands in r²SCAN. r²SCAN's barrier is from single points on the deciding structures, at 520 eV with one mean-value k-point. HSE06's adds to each of those the change from r²SCAN to HSE06 in the 96-site cell, where both relaxed the forms and the bands. HSE06 had no search of its own. The barrier has no spin polarisation. Single points at 420 eV, with the searches' k-points, then tested the lowest form and the highest saddle against r²SCAN's triplet and, if that lay under 2.5 eV above, against a start with opposite spins. Warnings about magnetism can come from those. A charged cell has a uniform background, and no correction, which would nearly cancel in a barrier. There is no zero-point, thermal, spin–orbit or added dispersion term.", "known_errors": "Against measured barriers of interstitials, r²SCAN missed 13 in covalent semiconductors, mostly silicon, by 0.11 eV on average (at worst 0.75 too low); 5 of H, Li and He in TiO₂, SnO₂ and In₂O₃ by 0.42 eV on average (at worst 1.15 too low); and 10 loosely measured ones, most in nitrides, by 0.43 eV on average (at worst 1.15 too low). HSE06 did about as well. None was of a halogen or in HfO₂, ZrO₂ or Al₂O₃, and a measured barrier can include trapping or be along a harder direction. The search can miss a lower form or path. A second one, with other random starts and twice the effort, moved 3 of 97 barriers by over 0.1 eV. VASP, on the same structures, came within 0.02 eV of 18 r²SCAN barriers of closed-shell defects in hosts with a gap, on average, and 0.11 at worst.", "migration_barrier_eV": {"r2SCAN": 2.72, "HSE06": 3.0}, "r2SCAN_barrier_is_for_travel": "along [1 0 0]", "directions": {"about": "These are r²SCAN's as relaxed, and those by extent count from form A. Directions and planes are in the conventional cell, and stand for their equivalents, which together may span more dimensions than one path does. All but the lowest had a lighter search, and so are upper bounds.", "r2SCAN_barriers_by_extent_of_travel_eV": {"along [1 0 0]": 2.72, "within the (0 1 0) plane": 3.25, "in all three dimensions": 3.98}}, "path": {"about": "Structures and energies here are r²SCAN's as relaxed, before the final single points, and energies count from form A. A letter stands for all of a form's copies by symmetry, and a hop may be taken either way. Up to five of the lowest forms are listed, with those on the path. Other atoms than those named may lie well off their sites.", "forms": {"A": {"r2SCAN_energy_eV": 0.0, "is": "W between the sites. Nearest to the guest are 7 O at 2.02 to 2.39 Å."}, "B": {"r2SCAN_energy_eV": 1.11, "is": "W between the sites, with a displaced Hf atom 2.6 Å from it. Nearest to the guest are 4 O at 1.84 to 2.07 Å."}, "C": {"r2SCAN_energy_eV": 1.79, "is": "W between the sites. Nearest to the guest are 6 O at 1.93 to 2.18 Å."}, "D": {"r2SCAN_energy_eV": 2.16, "is": "W 0.5 Å from a site of Hf, with a displaced Hf atom 2.5 Å from it. Nearest to the guest are 6 O at 2.00 to 2.16 Å and 1 Hf at 2.46 Å."}, "E": {"r2SCAN_energy_eV": 2.29, "is": "W between the sites. Nearest to the guest are 5 O at 1.87 to 2.28 Å."}}, "hops": [{"hop": 1, "between": ["A", "A"], "largest_moves": "W by 3.5 Å", "r2SCAN_energies_along_it_eV": [0.0, 0.5, 2.23, 2.72, 2.65, 2.54, 2.31, 1.8, 0.66, 0.0], "is_the_highest": true, "its_moments_or_occupations_change_on_the_way": true}], "a_sequence_of_hops_that_repeats": [1], "at_the_highest_saddle": "Nearest to the guest are 5 O at 1.97 to 2.26 Å and 1 Hf at 2.40 Å."}, "r2SCAN_as_relaxed_by_sites_in_the_supercell_eV": {"96": 2.82, "288": 2.72, "96, for the larger cell's form and saddle": 2.81}, "structures": {"about": "The cells are the host's r²SCAN ones. The atoms are those within 4.5 Å of the guest, in Å from it, as r²SCAN relaxed them. The saddle needn't lie beside the lowest form.", "space_group": "Pca2_1 (29)", "conventional_cell_ang": [[5.246, 0.0, 0.0], [0.0, 5.03, 0.0], [0.0, 0.0, 5.059]], "supercell_ang": [[10.493, 0.0, 10.118], [10.493, 0.0, -10.118], [0.0, 15.091, -10.118]], "lowest_form": ["W 0.00 0.00 0.00", "O 1.15 1.20 -1.16", "O -1.04 -1.15 -1.35", "O -0.50 1.41 1.48", "O -1.32 -1.22 1.15", "O 1.25 -1.41 1.13", "O -1.51 1.40 -0.91", "O 1.49 -1.31 -1.34", "Hf 0.36 -0.17 2.64", "Hf -0.04 -2.71 -0.06", "Hf -2.75 -0.20 -0.12", "Hf 0.08 2.76 -0.21", "Hf 2.77 -0.08 -0.12", "O 2.08 0.89 1.63", "Hf 0.41 -0.11 -2.83", "O -3.16 0.85 1.65", "O -0.53 1.55 -3.48", "O 1.42 3.54 1.12", "O -0.56 -3.57 1.71", "O -1.03 -1.21 3.71", "O 3.61 1.57 -0.90", "O -1.76 -3.55 -0.88", "Hf -2.27 2.53 2.36", "O 2.13 0.86 -3.52", "O -1.20 3.89 1.10", "Hf -2.31 -2.55 2.44", "O -3.68 -1.57 -1.42", "O 1.65 3.65 -1.44", "O -1.20 -1.13 -3.93", "O 1.64 -1.51 3.68", "O 4.01 -1.15 1.14", "O -1.04 3.94 -1.45", "Hf -2.27 -2.53 -2.69", "Hf -2.24 2.53 -2.72", "O -3.91 -1.52 1.14", "O 0.92 -4.21 -0.92", "O 1.43 -1.54 -3.94", "O 0.96 0.88 4.28"], "highest_saddle": ["W 0.00 0.00 0.00", "O -0.78 0.45 -1.75", "O 0.82 -0.31 1.77", "O -1.74 0.44 1.01", "O 1.76 -0.39 -1.21", "O -1.02 -1.97 0.45", "Hf 0.46 -2.13 -1.02", "O 1.32 2.09 0.43", "Hf -0.08 1.61 2.03", "Hf -2.39 1.56 -0.83", "O -1.19 2.88 0.51", "O 1.61 -2.81 0.51", "Hf 2.92 1.39 -0.78", "O 1.36 2.34 -2.07", "O -1.28 -2.34 -2.17", "Hf -2.68 -1.27 1.77", "Hf 2.65 -1.32 1.82", "O -3.20 -0.22 -1.50", "O 3.43 0.40 1.07", "Hf -0.05 1.42 -3.40", "O -1.25 2.87 -2.07", "Hf 0.28 3.73 -0.79", "O -0.57 0.55 3.79", "O -1.24 -2.22 2.99", "Hf 0.00 -3.64 1.83", "O 0.87 -0.31 -4.01", "O 1.71 -2.96 -2.33", "O 1.42 2.46 3.07", "O 1.42 -2.67 3.04", "Hf -2.36 -3.61 -0.81", "Hf -2.63 -1.21 -3.32", "O 2.22 -0.35 3.79", "O -1.31 2.88 3.10", "Hf 0.37 -1.21 4.26", "O -3.76 2.41 0.49"]}, "warnings_in_any_run_including_those_set_aside": {"cutoff_below_recommended": "The cutoff of 420 eV is below the recommended 500 eV.", "changed_orbitals": "An atom's p, d or f electrons moved to other orbitals or atoms between two SCF runs.", "neb_electronic_states": "The barrier may be based on energies from two different electronic states.", "barrier_in_doubt": "The path is highest at an end point, so it has no barrier, to the accuracy of force_tolerance.", "neb_end_point": "The last end point is at least 0.061 eV higher than another geometry on the same side of the energy maximum, so the barrier from this end point is underestimated.", "lost_moment": "An atom or the cell lost its initial magnetic moment."}, "run_times": ["a first look at one charge, with several r²SCAN relaxations side by side, in our DFT code (97 atoms): 932 s on 16 vCPUs (AMD EPYC).", "a stretch of the search, which is many r²SCAN relaxations and elastic bands, in our DFT code, 8 runs (97 to 289 atoms): 3,155 to 7,252 s each on 16 vCPUs (AMD EPYC).", "r²SCAN single point, in our DFT code, 3 runs (97 atoms): 29 to 36 s each on 16 vCPUs (AMD EPYC).", "r²SCAN single point, at the higher cutoff and on the finer mesh, in our DFT code, 2 runs (289 atoms): 190 to 214 s each on 16 vCPUs (AMD EPYC).", "relaxations in r²SCAN and then in HSE06, in our DFT code (97 atoms): 121 s on 16 vCPUs (AMD EPYC).", "elastic bands in r²SCAN and then in HSE06, with their ends' relaxations, in our DFT code (97 atoms): 2,753 s on 16 vCPUs (AMD EPYC).", "HSE06 single point, in our DFT code (97 atoms): 112 s on 16 vCPUs (AMD EPYC).", "r²SCAN single points that test a closed shell against spin-polarised states, in our DFT code (289 atoms): 711 s on 16 vCPUs (AMD EPYC).", "r²SCAN and HSE06 single points that test a closed shell against spin-polarised states, in our DFT code, 2 runs (97 atoms): 622 to 658 s each on 16 vCPUs (AMD EPYC)."]}